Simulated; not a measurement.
{"formula": "Mn3Pd4Pt", "space_group": "Cmmm", "property": "magnetic moments under pressure", "method": {"name": "r²SCAN, from cells of slightly less and more volume with the shape and atoms relaxed, at 0 K", "program": "dft", "known_error": "In our tests of r²SCAN on three strongly magnetic metals, the net moment's fall with pressure was within 12% of the measured one in two of them, but three times too small in YFe₂, and in 29 crystals whose d ln m/d ln V was 1 or more, another meta-GGA found no magnetic order in half, and typically differed by a factor of two in the rest."}, "notes": ["r²SCAN can give V, Cr or Mn moments that are too large, or that the real metal lacks, and may then make it far too soft. In one test, on ten metals in which a third or more of the atoms were of those elements and had at least 1 μB, three bulk moduli were 24 to 43% below the measured ones, and the rest within 18%.", "The values leave out spin–orbit coupling.", "The remaining notes are on the crystal's structure and ground state.", "r²SCAN can give a metal moments that are too large, or that the real one lacks, and can choose the wrong order.", "r²SCAN's large moments on Mn made several metals' volumes over 5% too large in our tests."], "structure": {"cell": {"a": 7.506, "b": 7.924, "c": 3.998}, "sites": [["Mn", "2a", 0, 0, 0], ["Mn", "4j", 0, 0.2684, 0.5], ["Pd", "4e", 0.25, 0.25, 0], ["Pd", "4h", 0.2308, 0, 0.5], ["Pt", "2b", 0.5, 0, 0]], "relaxed_in": "r²SCAN", "starting_structure": "a calculated one from the Open Quantum Materials Database"}, "values": {"log_moment_slope_with_log_volume": 0.36, "hydrostatic_bulk_modulus_GPa": 156}, "ground_state": {"method": "r²SCAN", "program": "dft", "energy_above_hull_meV_per_atom": 27, "magnetic_order": "ferrimagnetic"}, "notes_on_the_results": {"notes": ["With 2% less and more volume (steps of 0.02 in ln V), and the shape and atoms relaxed, in the same magnetic order, the pressure changes by +3.27 and −2.96 GPa, which is a bulk modulus of 156 GPa. Each 1% of volume changes a by 0.25%, b by 0.35% and c by 0.40%.", "The integral of the spin density's size, which is 1.69 μB per atom, changes by −0.73% when squeezed and by +0.71% when stretched, so d ln m/d ln V is 0.36. The net moment changes by −0.032 and +0.033 μB per formula unit."]}, "run_times": {"this_property": ["r²SCAN relaxation in a fixed cell, 6 runs (8 atoms, 800 k-points, spin-polarised): from 14 s (1 step) to 39 s (3 steps) on 16 vCPUs, summing to 2.2 min."]}}